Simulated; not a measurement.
{"formula": "BeS", "space_group": "F-43m", "property": "point defect", "of": {"defect": "Ga on Be's site"}, "method": {"name": "HSE06 supercell at one k-point, with the atoms held where r²SCAN left them after a search in PBEsol, and corrected for its size", "program": "VASP 6.6.1, with our DFT code for the band gap and the permittivities, and pydefect 0.10.1 for the correction", "known_error": "Twenty donors' levels were 0.13 eV from measured ones on average, but the eight deeper than 0.1 eV were 0.3 off and the worst 1.2."}, "notes": ["Charges from +1 to −1 were calculated, in a supercell of 54 atoms whose images lie 10.3 Å apart. There, at one mean-value k-point, away from Γ, VASP relaxed ten defect structures with PBEsol, and then, with r²SCAN, the best at each charge that the defect held. A relaxation stops, often at its first step in the second functional, once it is predicted to gain under 4 meV more in the first or 8 meV in the second, and that gain is counted. One that runs out of steps may have up to 50 meV left. The size correction (after Kumagai and Oba) uses a static permittivity of 7.1.", "Only the nearest neighbours are listed, so longer bonds may be left out.", "The remaining notes are on the crystal's structure and ground state.", "The gap in r²SCAN is typically 20 to 30% too narrow, by our tests."], "caution": "Some of these results are doubtful; see the notes after them.", "structure": {"cell": {"a": 4.869}, "sites": [["Be", "4a", 0, 0, 0], ["S", "4c", 0.25, 0.25, 0.25]], "relaxed_in": "r²SCAN", "starting_structure": "a measured one from the Crystallography Open Database"}, "values": {"host_band_gap_eV": 4.09, "stable_charges": null, "transition_levels": [{"charges": "+1/0", "above_valence_band_eV": null, "below_conduction_band_eV": null}, {"charges": "0/-1", "above_valence_band_eV": null, "below_conduction_band_eV": null}]}, "ground_state": {"method": "r²SCAN", "program": "our DFT code", "energy_above_hull_meV_per_atom": 0, "magnetic_order": "none"}, "notes_on_the_results": {"notes": ["VASP then ran HSE06 on four of the defect's structures and on the perfect cell, with the atoms held. Those are the states that were stable in r²SCAN or might become so, and the hybrid hasn't tested any other charge. The valence-band top is the perfect cell's highest level, moved by r²SCAN's step from its k-point to the true top, and the gap of 4.1 eV is HSE06's by our DFT code.", "As the Fermi level rises through the gap, the defect's charge seems to go from +1 to 0, then −1. (+1/0) isn't settled: at a charge of 0, the study in r²SCAN, with self-interaction taken out, traps its electron, and the hybrid binds it less than that study does, and by under 0.6 eV if at all, on a structure from that study. Whatever that state's energy, the charges +1 and −1 cross 4.00 eV above the valence-band top and 0.09 eV below the conduction-band bottom, so the donor level is at least that deep. (0/−1) isn't settled: at a charge of 0, the study in r²SCAN, with self-interaction taken out, traps its electron, and the hybrid binds it less than that study does, and by under 0.6 eV if at all, on a structure from that study. The charge of −1 may not be stable at all, since the state at a charge of 0 may lie lower.", "Counting from the valence-band top, the study from r²SCAN's energies, in the same gap, has (+1/0) at 3.56 eV. That study's energy at a charge of 0 isn't plain r²SCAN's, whose self-interaction tends to spread a carrier. The trapped electron's energy is taken from its orbital, as calculated in the same structure without that carrier. Not all of that study's levels are settled.", "At a charge of +1, it has 4 S at 2.25 Å, where Be had 4 S at 2.11 Å. At a charge of −1, it has 3 S at 2.30 Å and 3 Be at 2.58 Å, where Be had 4 S at 2.11 Å, and lies 1.2 Å off the site.", "With self-interaction taken out, the study in r²SCAN traps an electron 0.53 eV from the conduction-band bottom, at a charge of 0. Methods can differ by half an eV or more on such a carrier, even on one structure.", "These further numbers aren't settled. A state at a charge of 0 isn't counted, since a carrier is bound less than in r²SCAN with its self-interaction taken out. If it is counted, then by HSE06's own states, at +1, 0 and −1, the metastable (+1/0) lies 0.02 eV below the conduction-band bottom.", "No starting structure put a second electron into the first one's distortion, so a state with two may lie lower than any here, which would deepen its level or add one.", "HSE06 often makes so wide a gap too narrow, by a few tenths of an eV or, in the widest, by over 2 eV, so levels may lie further from one edge or both than is given, and one just inside the true gap may be missed."]}, "run_times": {"this_property": ["Our DFT code, r²SCAN single point (2 atoms, 7×7×7 k-mesh): 1 s on 4 vCPUs (Intel Xeon).", "Our DFT code, HSE06 single point with band energies (2 atoms, 6×6×6 k-mesh, bands at 2 k-points): 3 s on 16 vCPUs (AMD EPYC).", "Our DFT code, r²SCAN single point with band energies (2 atoms, 9×9×9 k-mesh, bands at 4 k-points): 2 s on 4 vCPUs (AMD EPYC).", "Our DFT code, r²SCAN DFPT Γ-point phonons, permittivity and Born charges with their ground state (2 atoms, 7×7×7 k-mesh, 8×8×8 k-mesh for the field's response in a reduced basis): 19 s on 4 vCPUs (AMD EPYC).", "pydefect, finite-size charge corrections, 16 runs: 1 to 4 s each on 4 vCPUs (AMD EPYC), summing to 42 s.", "Its runs, timed or not, include those on the perfect crystal, and the semilocal search for the defect's structures."]}}